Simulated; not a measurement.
{"formula": "MgPdSn2", "space_group": "P2_1/m", "property": "electric field gradients and quadrupole couplings", "method": {"name": "r²SCAN", "program": "our DFT code", "known_error": "In our tests on 74 crystals, 83 quadrupole couplings of various elements lay typically 10% from the measured ones, and within 25% four times in five, though small ones can be far off."}, "notes": ["The gradients are for atoms at rest. Vzz is the tensor's principal value of largest size. A coupling is the size of eQVzz/h, for the isotope's tabulated quadrupole moment Q (Stone, IAEA, INDC(NDS)-0833, 2021).", "Spin–orbit coupling is left out, which can move the gradients at and beside Sn. In our tests it moved some heavy elements' by next to nothing, and Bi's in Bi₂Se₃ by over half.", "The gradient at Pd is what is left of large parts that cancel. In our repeats of gradients over 0.3 × 10²¹ V/m² that passed our other checks, our DFT code's and VASP's sizes differed by over a quarter at 3 of 36 sites of Pd and 12 of 55 of Pt.", "The remaining notes are on the crystal's structure and ground state.", "r²SCAN puts grey tin, the reference for Sn, about 0.1 eV per atom too far below white tin, the metal (against the real difference in Mehl et al., arXiv:2010.07168). So a metal's formation energy can be about 0.1 eV too high for each Sn atom, as our fit to measured intermetallics also finds, with a wide scatter. That changes its energy above the hull only where elemental Sn is a competing phase."], "caution": "Some of these results are doubtful; see the notes after them.", "values": {"sites": {"Mg": {"Vzz_1e21_V_per_m2": -1.62, "asymmetry": 0.74, "Vzz_axis": "at 19° to its shortest bond (to Pd)", "isotope": "25Mg", "quadrupole_coupling_size_MHz": 7.8, "highest_NQR_line_MHz": 2.15}, "Pd": {"Vzz_1e21_V_per_m2": -1.24, "asymmetry": 0.7, "isotope": "105Pd", "quadrupole_coupling_size_MHz": 19.9, "highest_NQR_line_MHz": 5.52}, "Sn": {"Vzz_1e21_V_per_m2": 7.15, "asymmetry": 0.25}}}, "structure": {"cell": {"a": 4.151, "b": 8.312, "c": 5.287, "beta": 108.91}, "sites": [["Mg", "2e", 0.0641, 0.25, 0.1293], ["Pd", "2e", 0.7707, 0.25, 0.5555], ["Sn", "4f", 0.3422, 0.0473, 0.716]], "relaxed_in": "r²SCAN", "starting_structure": "a calculated one from the Alexandria database"}, "ground_state": {"method": "r²SCAN", "program": "our DFT code", "energy_above_hull_meV_per_atom": 90, "magnetic_order": "none"}, "notes_on_the_results": {"notes": ["At Pd and Sn, a coarser mesh of k-points may change the gradient by up to a quarter, or by 0.04 × 10²¹ V/m² where it is small."]}, "run_times": {"this_property": ["Our DFT code, r²SCAN single point with electric field gradients, 2 runs (8 atoms): 19 s (1,040 k-points) and 28 s (2,310 k-points) on 16 vCPUs."]}}